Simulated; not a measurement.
{"formula": "BeGeAs2", "space_group": "I-42d", "property": "point defect", "of": {"defect": "Ge on As's site"}, "method": {"name": "r²SCAN supercell at one k-point, searched from several starting structures in PBEsol, corrected for its size, and set against HSE06's band edges", "program": "VASP 6.6.1, with our DFT code for the band edges and the permittivity, and pydefect 0.10.1 for the correction", "known_error": "This sort of defect wasn't checked systematically, but donors' levels deeper than 0.1 eV were 0.4 eV from measured ones on average, and anion vacancies' 0.6 eV; formation energies were 0.5 eV off for Schottky and Frenkel pairs, nearly all in halides, and a like calculation of neutral oxygen vacancies was 0.8 eV off."}, "notes": ["Charges from +1 to −1 were calculated, in a supercell of 48 atoms whose images lie 10.1 Å apart. There, at one mean-value k-point, away from Γ, VASP relaxed seven defect structures with PBEsol, and then, with r²SCAN, the best at each charge that the defect held. A relaxation stops, often at its first step in the second functional, once it is predicted to gain under 4 meV more in the first or 8 meV in the second, and that gain is counted. One that runs out of steps may have up to 50 meV left. The size correction (after Kumagai and Oba) uses a static permittivity of 12.1 to 12.3 by axis.", "Only the nearest neighbours are listed, so longer bonds may be left out."], "caution": "Some of these results are doubtful; see the notes after them.", "values": {"host_band_gap_eV": 1.3, "stable_charges": [0, -1], "transition_levels": [{"charges": "0/-1", "above_valence_band_eV": 0.24, "below_conduction_band_eV": 1.06}], "formation_energy_with_fermi_level_at_valence_band_top_eV": {"0": 1.03, "-1": 1.27}, "formation_energy_with_fermi_level_in_mid_gap_eV": 0.62, "growth_for_these_energies": {"favours_the_defect": "most", "chemical_potentials_from_elements_at_0_K_eV": {"Ge": 0.0, "As": -0.49}, "in_equilibrium_with": ["elemental Be", "elemental Ge"]}, "opposite_growth": {"chemical_potentials_from_elements_at_0_K_eV": {"Ge": -0.26, "As": 0.0}, "in_equilibrium_with": ["elemental As", "solid BeAs₂ (structure by analogy)"], "adds_to_formation_energy_eV": 0.75}, "unpaired_electrons": {"0": 1, "-1": 0}, "capture_of_a_carrier": {"charge_before": 0, "captures": "electron", "zero_phonon_line_eV": 1.06, "relaxation_energy_eV": 0.16, "mean_phonon_energy_meV": 51, "huang_rhys_factor": 3.2, "classical_barrier_to_nonradiative_capture_eV": 1.26, "emission_peak_if_radiative_eV": 0.9, "emission_width_at_300_K_eV": 0.24}}, "structure": {"cell": {"a": 5.4, "c": 10.849}, "sites": [["Be", "4a", 0, 0, 0], ["Ge", "4b", 0, 0, 0.5], ["As", "8d", 0.2217, 0.25, 0.125]], "relaxed_in": "r²SCAN", "starting_structure": "a calculated one from the Materials Project"}, "ground_state": {"method": "r²SCAN", "program": "our DFT code", "energy_above_hull_meV_per_atom": 0, "magnetic_order": "none"}, "notes_on_the_results": {"notes": ["Aligned by the mean electrostatic potential, HSE06's valence-band top lies 0.19 eV below r²SCAN's, and its conduction-band bottom 0.18 eV above r²SCAN's, whose gap is 0.92 eV with the supercell's settings. Unless it is said below, a deep level stays put while those edges move, so its depth changes by that edge's shift.", "At a charge of −1, it has 2 Be at 2.24 Å and 2 Ge at 2.42 Å, where As had 2 Be at 2.26 Å and 2 Ge at 2.43 Å. At a charge of 0, with one unpaired electron and 32% of the atoms' spin on one Ge, it has 2 Be at 2.27 to 2.36 Å and 2 Ge at 2.43 Å, where As had 2 Be at 2.26 Å and 2 Ge at 2.43 Å.", "At a charge of 0 the defect can capture an electron from the conduction-band bottom, which frees 1.06 eV. The atoms then move, by 1.2 amu^½ Å in mass-weighted distance, and give 0.16 eV to phonons, so the emission peaks at 0.90 eV. Of that relaxation, 0.02 eV is the correction for the cell's size, mostly for the ions' polarisation beyond it. The motion and its forces are only those within the cell. By the forces that set off that motion, the phonons' mean energy is 51 meV, and so the Huang–Rhys factor is 3.2. That makes the band 0.21 eV wide at half its height in the cold, and 0.24 eV at 300 K. The two states' parabolas cross 1.3 eV up, which is the classical barrier to capture without light. Any error in HSE06's gap passes into these energies. Stiff modes rule the phonons' mean energy, so the Huang–Rhys factor is a lower bound. In our tests in GaN, this method's emission peaks were 0.15 to 0.9 eV too low.", "These numbers aren't settled, and are only for information. With the Fermi level at the valence-band top, the formation energy came out at 1.62 eV at a charge of +1.", "With the Fermi level less than 0.03 eV below the conduction-band bottom its energy is below zero, so it would form until it had pushed the Fermi level back.", "The remaining notes are on the crystal's structure and ground state.", "At its size, the gap in r²SCAN is typically 20 to 40% too narrow, by our tests, and can be under half the real one."]}, "run_times": {"this_property": ["Our DFT code, r²SCAN single point (8 atoms, 75 k-points): 8 s on 4 vCPUs (AMD EPYC).", "Our DFT code, HSE06 single point with band energies (8 atoms, 5×5×5 k-mesh, bands at 4 k-points): 63 s on 16 vCPUs (AMD EPYC).", "Our DFT code, r²SCAN single point with band energies (8 atoms, 147 k-points, bands at 4 k-points): 8 s on 4 vCPUs (AMD EPYC).", "Our DFT code, r²SCAN DFPT Γ-point phonons, permittivity and Born charges with their ground state (8 atoms, 147 k-points, 8×8×8 k-mesh for the density and further k-points of its own for the field's response): 3.5 min on 4 vCPUs (Intel Xeon 6975P-C).", "pydefect, finite-size charge corrections, 10 runs: 2 s each on 4 vCPUs (Intel Xeon), summing to 20 s.", "Its runs, timed or not, include those on the perfect crystal, and any on an element, but not those behind its hull of competing phases."]}}